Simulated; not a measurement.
{"formula": "Cs2Ag2TiS4", "space_group": "P4_2/mcm", "property": "a U for most anions' p and metals' d shells, and the gap", "method": {"name": "ACBN0, starting from the crystal as relaxed in r²SCAN+rVV10", "program": "Octopus 16.4; Quantum ESPRESSO 7.5", "run_in": "PBEsol+U by ACBN0", "as_run": ["Octopus calculated a U, less its J, for each shell below, from its own orbitals and occupations by ACBN0, self-consistently in PBEsol, without spin or spin–orbit coupling and with no atom moved."], "by_quantity": ["band gap: PBEsol with ACBN0's U's"], "in_general": "ACBN0 gives most anions' p shells and most metals' filled or filling d shells a U, from their Hartree–Fock energy, self-consistently in PBEsol without spin–orbit coupling. Its orbitals aren't orthogonalised, which can change gaps by 1 eV. A magnet starts from its ground state's order, and its orbitals' states aren't searched. On 67 crystals, four magnetic, our tests missed measured gaps by 0.5 eV on average, and by up to 2.4. Octopus calculates the U's and the bands, and Quantum ESPRESSO checks the gap with the same U's. Our own scripts read the gaps from them."}, "notes": ["Octopus calculated a U, less its J, for each shell below, from its own orbitals and occupations by ACBN0, self-consistently in PBEsol, without spin or spin–orbit coupling and with no atom moved.", "Hubbard U: Ag 4d 6.88, Ti 3d 0.39 and S 3p 2.66 eV. No other shell gets one. A state counts towards a U by its share on that shell, so the U is smaller, often by half, where the shell's band mixes with another.", "The band edges were sought on the k-mesh, and at the ground state's own edges and nearest valleys."], "structure": {"cell": {"a": 6.005, "c": 13.597}, "sites": [["Cs", "4i", 0.2714, 0.2714, 0], ["Ag", "4e", 0, 0.5, 0.25], ["Ti", "2b", 0, 0, 0.25], ["S", "8o", 0.2158, 0.2158, 0.3513]], "relaxed_in": "r²SCAN+rVV10", "starting_structure": "a measured one from the Crystallography Open Database"}, "values": {"band_gap_by_ACBN0_in_eV": 2.0, "mean_U_of_the_most_electronegative_anion's_p_shell_by_ACBN0_in_eV": 2.7}, "notes_on_the_results": {"notes": ["Band gap: those U's give 2.00 eV (Quantum ESPRESSO, which checks it, gives 2.00 eV). It is indirect, and the least direct one is 2.16 eV. In plain PBEsol, on the same structure, the gap is 1.51 eV."]}, "run_times": {"this_calculation": ["Octopus, PBEsol ACBN0 self-consistent DFT+U ground state with a second run without U (18 atoms, 32 k-points, 36×36×80 real-space grid): 48 min on 32 vCPUs (Intel Xeon)."]}}